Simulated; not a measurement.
{"formula": "Au2GeS3", "space_group": "Cmc2_1", "property": "vacancy", "of": {"defect": "S vacancy", "site": ["S", "8b", 0.1629, 0.2192, 0.2584], "charge": 0}, "method": {"name": "r²SCAN+rVV10 supercell, relaxed in a fixed cell", "program": "dft", "known_error": "In 25 pure metals the vacancy's energy was 0.3 eV from the measured one on average and up to 1.1 eV off, and five vacancies other than O's in compounds with a gap were 0.2 to 1.1 eV too low; no alloy or metallic compound was checked, and of magnetic compounds only two oxides, whose O vacancies were 0.3 and 0.9 eV too high."}, "notes": ["It is in a supercell of 72 atoms that repeats every 11.5 Å.", "In the compound the chemical potential of S is at most its element's, and wherever it is lower, the vacancy costs less by as much.", "Only the neutral defect was calculated, though in a crystal with a gap a charged one may cost less.", "An element's sites are numbered in the order in which the structure lists them.", "The values leave out spin–orbit coupling."], "caution": "The crystal's structure or ground state is in some doubt; see the notes after the results.", "values": {"formation_energy_with_its_atom_put_in_its_element_eV": 1.32, "the_same_with_no_atom_moved_eV": 3.25, "element_as": "orthorhombic S₈ (space group Fddd)", "change_of_net_moment_muB": 0.0}, "structure": {"cell": {"a": 11.521, "b": 7.906, "c": 6.072}, "sites": [["Au", "8b", 0.138, 0.0065, 0], ["Ge", "4a", 0, 0.3608, 0.334], ["S", "4a", 0, 0.376, 0.707], ["S", "8b", 0.1629, 0.2192, 0.2584]], "relaxed_in": "r²SCAN+rVV10", "starting_structure": "a calculated one from the Alexandria database"}, "ground_state": {"method": "r²SCAN+rVV10", "program": "dft", "energy_above_hull_meV_per_atom": 49, "magnetic_order": "none"}, "notes_on_the_results": {"notes": ["Of the sites that DFT relaxed, the cheapest is S2.", "Relaxing moves the nearest atoms: 1 Ge by 0.41 Å inwards; 2 Au by 0.12 to 0.53 Å inwards. The distances that shorten by 0.4 Å or more, to under 3.6 Å, are 1 Au–Au from 3.04 to 2.60 Å, 1 Au–Ge from 3.81 to 2.50 Å, 1 Au–Ge from 3.46 to 2.81 Å, 1 Au–S from 3.77 to 3.19 Å, 1 Au–S from 4.16 to 3.55 Å and 1 S–S from 3.97 to 3.56 Å. One further S atom moves by 0.7 Å.", "The crystal's gap in r²SCAN+rVV10 is 1.04 eV, and the vacancy leaves no level deep in it, and no free electrons or holes. Its filled levels lie in the valence band or near it, so any electrons that it frees lie that low, which doesn't rule out a deep donor.", "A learned potential (PET-OMat) gave DFT its first guesses, and found no other low minimum by pushing the atoms around this vacancy. From the undistorted crystal, DFT reached the same energy. Also relaxed: S1 from its first guess, 0.55 eV higher (its largest move is Ge's 0.54 Å and its shortest new contact is Ge–Ge at 2.79 Å); S1 from a pushed guess, 0.86 eV higher (its largest move is Ge's 1.30 Å and its shortest new contact is Ge–S at 2.41 Å).", "The remaining notes are on the crystal's structure and ground state.", "Learned potentials relaxed some other structures of this formula and put them higher, and DFT didn't calculate them, so one may still be lower.", "At its size, the gap in r²SCAN+rVV10 is typically 20 to 40% too narrow, by our tests, and can be under half the real one."]}, "run_times": {"this_property": ["The learned potential PET-OMat, relaxations of a supercell with a vacancy (71 atoms, 2 defect positions): 57 s on 16 vCPUs (Intel Xeon).", "r²SCAN+rVV10 relaxation in a fixed cell, 6 runs (6 k-points): from 58 s (71 atoms, 7 steps) to 2.5 min (71 atoms, 9 steps) on 16 vCPUs, summing to 8.6 min.", "r²SCAN+rVV10 single point, 13 runs (71 atoms): from 22 s (6 k-points) to 1.7 min (3×3×3 k-mesh) on 16 vCPUs, summing to 10 min.", "r²SCAN+rVV10 single point, 2 runs (12 atoms): 11 s (36 k-points) and 29 s (162 k-points) on 4 vCPUs (Intel Xeon).", "Together these used 5.3 vCPU-hours.", "Its runs, timed or not, include those on the perfect crystal, but not any shared ones behind its element's energy."]}}